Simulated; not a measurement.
{"material": "amorphous Fe₈₅B₅Co₅P₅", "nominal_atomic_percent": {"B": 5.0, "Co": 5.0, "Fe": 85.0, "P": 5.0}, "how_its_cells_were_made": "The learned potential PET-OMat-S 1.0 cooled 4 melts of about 100 atoms (starting temperature 2300 to 2700 K) at 66 to 190 K/ps, with its pressure corrected to DFT's, to 45% of their starting temperature, and then to 300 K in a few ps. VASP, in r²SCAN at one k-point, with collinear spin from a ferromagnetic start, then relaxed each glass's atoms and volume at 0 K. So fast a quench leaves more disorder than a real glass has, and the composition may really crystallise or unmix.", "cell": "Number 1 of 4. One cell's values scatter about the glass's.", "atoms_in_the_cell": {"B": 4, "Co": 5, "Fe": 83, "P": 5}, "structure": {"method": "A learned potential's quench, relaxed in r²SCAN by VASP.", "cubic_cell_side_angstrom": 10.453, "positions_angstrom": {"B": [[7.04, 7.92, 8.3], [5.58, 8.12, 3.13], [3.28, 3.01, 4.36], [3.09, 10.0, 4.74]], "Co": [[7.09, 1.85, 8.29], [2.55, 9.22, 6.55], [2.82, 3.14, 0.3], [0.61, 6.99, 8.31], [4.28, 3.15, 2.57]], "Fe": [[2.9, 2.5, 7.96], [7.8, 5.3, 3.76], [3.82, 9.2, 0.09], [10.4, 10.23, 0.06], [4.88, 9.98, 6.02], [10.2, 0.03, 2.58], [1.17, 0.69, 7.59], [5.5, 0.36, 10.03], [2.09, 6.92, 5.98], [1.92, 3.67, 2.73], [8.96, 2.05, 1.85], [3.17, 4.05, 6.17], [7.24, 3.02, 6.09], [3.11, 1.34, 5.83], [0.87, 2.82, 9.15], [2.58, 1.22, 3.41], [3.59, 4.7, 8.9], [9.4, 2.62, 7.37], [4.25, 9.79, 3.1], [5.82, 6.19, 8.43], [4.73, 2.5, 9.52], [3.45, 5.46, 3.98], [1.0, 1.77, 1.16], [3.8, 7.52, 2.23], [0.06, 8.2, 2.1], [0.2, 8.7, 6.63], [8.85, 8.63, 9.11], [2.01, 7.6, 0.5], [4.07, 8.02, 4.82], [3.87, 1.08, 1.34], [1.8, 8.47, 3.81], [6.32, 6.69, 1.63], [1.68, 9.11, 8.94], [3.43, 5.2, 1.37], [1.22, 4.94, 4.84], [6.15, 7.73, 6.44], [4.48, 6.79, 10.33], [8.23, 7.09, 5.35], [7.34, 0.67, 5.82], [7.66, 6.4, 10.03], [9.25, 4.4, 5.68], [1.18, 4.68, 7.47], [6.15, 9.49, 1.74], [4.69, 8.49, 8.22], [5.23, 1.73, 6.89], [9.69, 4.81, 9.2], [5.33, 3.95, 7.55], [6.36, 8.48, 10.13], [0.99, 2.61, 5.91], [5.79, 6.45, 4.25], [2.02, 9.82, 1.63], [9.86, 4.08, 3.26], [6.57, 9.15, 4.58], [2.91, 6.93, 8.41], [3.77, 0.22, 8.15], [9.14, 2.48, 9.93], [9.14, 0.43, 8.43], [1.04, 0.16, 4.95], [8.51, 6.53, 7.71], [7.28, 2.91, 3.61], [7.46, 4.21, 8.64], [6.17, 1.68, 1.83], [5.15, 1.36, 4.14], [9.07, 6.12, 1.84], [0.12, 4.13, 0.9], [7.91, 0.31, 0.18], [5.25, 3.9, 4.91], [5.59, 4.56, 0.12], [6.6, 10.02, 8.11], [9.34, 9.29, 4.47], [1.64, 5.36, 9.98], [2.34, 0.84, 9.89], [8.42, 8.54, 0.98], [7.72, 0.31, 3.15], [1.27, 6.02, 2.3], [9.14, 1.81, 4.63], [8.2, 8.99, 6.75], [4.36, 6.08, 6.41], [10.14, 6.69, 4.02], [6.86, 5.33, 6.27], [7.87, 4.19, 1.2], [10.17, 6.97, 10.41], [7.87, 7.87, 3.12]], "P": [[0.49, 2.04, 3.41], [6.93, 2.52, 10.37], [9.66, 0.38, 6.28], [5.86, 4.63, 2.63], [10.33, 6.33, 6.27]]}}, "density": {"method": "The volume that VASP's r²SCAN gave after the learned potential's quench.", "known_error": "Against 31 measured amorphous metals it was 3% high on average, and its root-mean-square error in a change was 9%.", "g_per_cm3": 7.46}}